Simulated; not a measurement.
{"formula": "BaSbF7", "space_group": "P-1", "property": "band gap under pressure", "method": {"name": "r²SCAN, from cells of slightly less and more volume with the shape and atoms relaxed, at 0 K", "program": "dft", "known_error": "In our tests of r²SCAN on nine mostly stiff crystals without moments, the gap's dE/d ln V was on average 1.0 eV from the measured one and its dE/dP 7 meV per GPa, though a soft crystal's error per GPa can be many times that."}, "notes": ["The slopes leave out spin–orbit coupling, which can change them.", "The remaining notes are on the crystal's structure and ground state.", "The gap of a halide in r²SCAN is typically 25 to 35% too narrow, by our tests."], "structure": {"cell": {"a": 4.814, "b": 7.635, "c": 7.823, "alpha": 107.24, "beta": 102.82, "gamma": 90.29}, "sites": [["Ba", "2i", 0.1641, 0.3441, 0.2804], ["Sb", "2i", 0.3541, 0.1822, 0.7834], ["F", "2i", 0.0667, 0.0553, 0.8434], ["F", "2i", 0.1143, 0.1814, 0.5569], ["F", "2i", 0.2111, 0.4054, 0.9062], ["F", "2i", 0.2892, 0.5657, 0.6055], ["F", "2i", 0.3516, 0.6897, 0.2654], ["F", "2i", 0.4107, 0.8027, 0.9815], ["F", "2i", 0.4892, 0.9537, 0.6758]], "relaxed_in": "r²SCAN", "starting_structure": "a guess, made by putting other elements into another crystal's structure, and relaxing or resizing it with learned potentials"}, "values": {"gap_slope_with_pressure_meV_per_GPa": -77.8, "gap_slope_with_log_volume_eV": 2.33, "least_direct_gap_slope_with_log_volume_eV": 2.32, "hydrostatic_bulk_modulus_GPa": 29.9}, "ground_state": {"method": "r²SCAN", "program": "dft", "energy_above_hull_meV_per_atom": 0, "band_gap_eV": 4.34, "band_gap_with_spin_orbit_eV": 4.34, "magnetic_order": "none"}, "notes_on_the_results": {"notes": ["With 2% less and more volume (steps of 0.02 in ln V), and the shape and atoms relaxed, the pressure changes by +0.65 and −0.55 GPa, which is a bulk modulus of 29.9 GPa. Each 1% of volume changes a by 0.25%, b by 0.26% and c by 0.41%, and the angles too.", "The r²SCAN gap changes by −45 meV when squeezed and by +48 meV when stretched, so dE/d ln V is 2.33 eV and dE/dP is −77.8 meV per GPa.", "The gap stays direct, so the least direct gap has nearly the same slope."]}, "run_times": {"this_property": ["r²SCAN relaxation in a fixed cell, 11 runs (18 atoms, 144 k-points): from 21 s (3 steps) to 44 s (5 steps) on 16 vCPUs (AMD EPYC), summing to 5.5 min.", "r²SCAN single point with band energies, 3 runs (18 atoms, 45 k-points, bands at 69 k-points): 10 to 15 s each on 16 vCPUs (AMD EPYC), summing to 38 s.", "Together these used 98 vCPU-minutes."]}}